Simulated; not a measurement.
{"property": "capture of carriers at a defect's level", "host": "α-Al₂O₃", "formula": "Al2O3", "space_group": "R-3c", "defect": "Si on a site of Al next to Y on a site of Al", "symbol": "Si_Al–Y_Al", "level": "(0/-1)", "series": ["Capture at the levels of Si_Al–Y_Al in α-Al₂O₃", "Capture at the (0/-1) level of Si_Al in α-Al₂O₃, alone and with a neighbouring defect", "Capture at the (0/-1) level of Y_Al in α-Al₂O₃, alone and with a neighbouring defect"], "method": "Every value is calculated by DFT, and not measured, in our plane-wave PAW DFT code. Each is under its method's name: the screened hybrid HSE06; DD-r²SCAN, which is r²SCAN with a share of 1/ε∞ = 0.322 of unscreened exact exchange; the middle-range hybrid HISS; or plain r²SCAN, whose gap is too narrow. The cell has 190 sites, on r²SCAN's lattice, with one mean-value k-point and smooth cutoffs centred on 510 eV (HSE06 and HISS) and 540 eV (DD-r²SCAN and r²SCAN). Each charge's start came from a search of many sites, shapes and spins in r²SCAN and HSE06, on an earlier build. HSE06 relaxed those starts. To find two states that a downhill path joins, one charge's structure is then given the other charge and relaxed. Each method relaxed both states at those spins, and followed each along the line through the minima, with closed shells kept unpolarised. Lower electronic states were searched for at both minima's structures, and not at the other points. The points take a looser SCF tolerance than the default, which moved a test's energy by under 0.2 meV. Where the carrier leaves its orbital on the defect, the difference of the two curves is extended as a straight line. Levels have Kumagai and Oba's correction (Phys. Rev. B 89, 195205), and count from that method's own band edges. The ions beyond the cell are added, as a second vibration that a point charge displaces, to the relaxation energies, Huang–Rhys factors, light, barriers and cross-sections. Cross-sections follow Alkauskas, Yan and Van de Walle (Phys. Rev. B 90, 075202), on each method's anharmonic curves. All take HSE06's electron–phonon coupling with the bands within 26 meV of the edge, uncorrected for the cell's charge, and a point charge's Sommerfeld factor at HSE06's harmonic mean mass. That analysis is by our own code. There is no spin–orbit coupling, dispersion term, vibrational entropy or narrowing of the gap by vibrations.", "lab_check": {"result": "This kind missed most of the marks that were set before it was compared with measurements. Only its levels passed. The figures are HSE06's, mostly for Si, Ge and GaN, and no gate oxide or silicon nitride was checked.", "levels": "Passed in HSE06 and DD-r²SCAN, and missed in the other two. 55 of 57 were found, and missed by 0.13 eV on average (10% of the gap), and by up to 0.67. DD-r²SCAN's missed by 0.13, HISS's by 0.18 and r²SCAN's by 0.28. Differences within a host missed by 0.14 eV, which is 90% of their mean size, though those over 0.2 eV had the right sign in 93% of pairs. The only three in oxides (Ga₂O₃ and ZnO) were all about 0.4 eV too shallow (34 to 71% of their depth). HSE06's gaps of GaN and AlN are 8% too narrow, and the other hybrids' 5 to 16% too wide. Oxides' gaps may be further off.", "relaxation_energies": "Missed. 20 were too large by 0.17 eV on average (53% of the measured mean), as an offset and not a factor, and the other hybrids' were larger still. In GaN about 0.07 eV of that comes from how the measured ones are defined. Changes within a host were good to 28%, and those over 0.1 eV had the right sign in 96% of pairs. Ten phonon energies were 37% too low, largely as they leave out the ions beyond the cell.", "light": "Missed. All 16 energies were too low, by 0.45 eV on average (17%; DD-r²SCAN's missed by 12% and HISS's by 11%) and by up to 1.3 in ZnO, though changes over 0.2 eV within a host all had the right sign. Ten widths in GaN were within 11% on average, but their order was unreliable.", "cross_sections": "Missed badly. 30 of 44 got a value. The 16 that release under three times their relaxation energy were off by a median factor of 10, and by up to 10⁵. The other 14 were off by a median factor of about 6,000, and by up to 10¹⁰ or more, nearly all too low, as were all 7 at attractive centres.", "barriers": "Missed. The cross-sections' own had a value for only 11, which missed by 0.02 eV on average, or as much as their size. Of the 16 classical barriers on the curves, 8 were under 0.1 eV, and the rest were 0.12 to 2.3 eV. So a high barrier or a small cross-section here doesn't show that the real capture is slow."}, "known_error": "A random sample, of 69 levels of 25 defects, was repeated in HSE06 in a cell about twice as large, at one k-point. In gaps over 2 eV the levels moved by 0.3% of the gap on average, the relaxation energies by 1.5% of their mean and the barriers by 5% of theirs. In narrower gaps those were 1.3%, 7% and 27%, the last mostly in a few cases. Cross-sections typically moved under twofold, but at worst by over 10⁵ (in Ge). By the later, fuller set of those repeats, about one in nine distances between the minima, and one in seven Huang–Rhys factors, moved by 10% or more. Searching 26 crossings in all coordinates changed their barriers by about 20% of their mean, and lowered 5 by over 0.1 eV. In a small cell, VASP's HSE06 repeated 172 sums of the two relaxation energies to 0.3% of their mean in the wider gaps, and to 0.5% in the narrower. In one more it ended in another electronic state, and was 55% higher. A barrier that rests on an extended curve is rough. Searching 61 defects again, with three times the random moves, found a lower state at 7 of their 183 stable charges (4%).", "definitions": "Q is the mass-weighted distance along the straight line from the higher charge's minimum (x = 0) to the lower's (x = 1). A charge's relaxation energy is its energy at the other's structure above its own minimum. Its phonon energy is from the cell's curvature along Q about that minimum, and its Huang–Rhys factor counts the phonons in its relaxation. A barrier on the curves is the least classical energy at which the two states meet, with the carrier at its band's edge. Tunnelling or a crossing off the line can make a real activation energy far lower, and a repulsive centre's field adds to it. Marcus's is (released − λ)²/4λ, for the mean relaxation energy λ, where the two are within twofold. A capture is inverted if it releases more than the final charge's relaxation energy. Light's energies are vertical ones, between the level and that band's edge. They're given where they lie in the gap and both charges keep the carrier on the defect, and don't show that it glows. A width is at half height, for a Gaussian. It takes one vibration along the line for all those in the cell, and so is narrower than they would give wherever soft and stiff ones both take part. A cross-section is for direct capture by many phonons alone, into one final structure, and is the coefficient over √(3kT/m), with the density-of-states mass. It leaves out capture through excited or hydrogen-like states, other vibrations, Auger capture and light, so a real one can be far larger. The carrier is taken to be in its band, though many oxides trap holes by themselves. A host's atom between the sites, with an empty site beside it, has sometimes just swung aside by about 1 Å, with its bonds whole. A small v is a vacancy.", "notes_with_values_in_HSE06_unless_they_name_another_method": ["Some of these results are doubtful; see the notes after them."], "band_gap_eV": {"HSE06": 8.11, "DD-r²SCAN": 10.15, "HISS": 9.45, "r²SCAN": 7.15}, "level_above_valence_band_eV": {"HSE06": 5.96, "DD-r²SCAN": 7.16, "HISS": 6.69, "r²SCAN": 5.29}, "distance_between_the_minima_u½Å": {"HSE06": 2.56, "DD-r²SCAN": 2.52, "HISS": 2.49, "r²SCAN": 2.58}, "longest_move_of_an_atom_Å": {"HSE06": 0.2, "DD-r²SCAN": 0.19, "HISS": 0.19, "r²SCAN": 0.2}, "part_of_each_relaxation_energy_from_ions_beyond_the_cell_eV": 0.39, "states": [{"charge": 0, "net_spin_μB": 1, "structure_in_HSE06": "One Si lies on a 6-fold site of Al, with 3 O at 1.71 Å. One Y lies on a 6-fold site of Al, with 6 O at 2.14 to 2.17 Å. Those two atoms are 2.78 Å apart.", "relaxation_energy_eV": {"HSE06": 1.74, "DD-r²SCAN": 1.82, "HISS": 1.83, "r²SCAN": 1.7}, "phonon_energy_meV": {"HSE06": 42, "DD-r²SCAN": 44, "HISS": 45, "r²SCAN": 41}, "Huang_Rhys_factor": {"HSE06": 35.0, "DD-r²SCAN": 36.0, "HISS": 36.0, "r²SCAN": 35.0}}, {"charge": -1, "net_spin_μB": 0, "structure_in_HSE06": "One Si lies on a 6-fold site of Al, with 3 O at 1.76 Å. One Y lies 0.31 Å from a 6-fold site of Al, with 6 O at 2.14 to 2.22 Å and 1 Si at 2.61 Å. Those two atoms are 2.61 Å apart.", "relaxation_energy_eV": {"HSE06": 1.87, "DD-r²SCAN": 1.99, "HISS": 2.01, "r²SCAN": 1.8}, "phonon_energy_meV": {"HSE06": 45, "DD-r²SCAN": 47, "HISS": 47, "r²SCAN": 44}, "Huang_Rhys_factor": {"HSE06": 37.0, "DD-r²SCAN": 38.0, "HISS": 38.0, "r²SCAN": 36.0}}], "electron_capture": {"reaction": "Si_Al–Y_Al(0) + e⁻ → Si_Al–Y_Al(-1)", "centre": "neutral", "energy_released_eV": {"HSE06": 2.16, "DD-r²SCAN": 2.99, "HISS": 2.76, "r²SCAN": 1.87}, "barrier_on_the_curves_eV": {"HSE06": 0.01, "HISS": 0.07, "r²SCAN": 0.0}, "Marcus's_barrier_eV": {"HSE06": 0.02, "DD-r²SCAN": 0.15, "HISS": 0.09, "r²SCAN": 0.0}, "emitted_light_eV": {"HSE06": 0.29, "DD-r²SCAN": 0.99, "HISS": 0.75, "r²SCAN": 0.06}, "its_width_at_0_K_eV": {"DD-r²SCAN": 0.8}, "absorbed_light_that_frees_the_carrier_eV": {"HSE06": 3.89, "DD-r²SCAN": 4.81, "HISS": 4.59, "r²SCAN": 3.56}, "direct_multiphonon_cross_section_at_300_K_cm²": {"HSE06": 3.2e-14, "DD-r²SCAN": 2.1e-15, "HISS": 7.2e-15, "r²SCAN": 4.3e-14}, "its_range_among_the_hybrids_in_decades": 1.2, "in_HSE06": {"coupling_eV_per_u½Å": 0.082, "coupling_taken_at": "Si_Al–Y_Al(-1)", "Sommerfeld_factor_at_300_K": 1.0, "coefficient_at_300_K_cm³_per_s": 6e-07, "cross_section_cm²": {"150 K": 4.5e-14, "450 K": 2.6e-14}, "its_activation_energy_near_300_K_eV": -0.01}}, "hole_capture": {"reaction": "Si_Al–Y_Al(-1) + h⁺ → Si_Al–Y_Al(0)", "centre": "attractive", "energy_released_eV": {"HSE06": 5.96, "DD-r²SCAN": 7.16, "HISS": 6.69, "r²SCAN": 5.29}, "barrier_on_the_curves_eV": {"HSE06": "over 2.5", "DD-r²SCAN": "over 2.5", "HISS": "over 2.5", "r²SCAN": "over 2.5"}, "Marcus's_barrier_eV": {"HSE06": 2.39, "DD-r²SCAN": "over 2.5", "HISS": "over 2.5", "r²SCAN": 1.78}, "emitted_light_eV": {"HSE06": 4.22, "DD-r²SCAN": 5.34, "HISS": 4.85, "r²SCAN": 3.59}, "its_width_at_0_K_eV": {"HSE06": 0.71, "DD-r²SCAN": 0.74, "HISS": 0.74, "r²SCAN": 0.7}, "absorbed_light_that_frees_the_carrier_eV": {"HSE06": 7.82, "DD-r²SCAN": 9.15, "HISS": 8.69, "r²SCAN": 7.09}, "doubts_on_the_cross_section": "In HSE06 the capture releases over three times its relaxation energy, where one vibration gives far too little, and other routes usually take over. An attractive centre often captures much faster through its hydrogen-like states.", "direct_multiphonon_cross_section_at_300_K_cm²": {"HSE06": "under 1e-24", "DD-r²SCAN": "under 1e-24", "HISS": "under 1e-24", "r²SCAN": "under 1e-24"}, "in_HSE06": {"coupling_eV_per_u½Å": 0.091, "coupling_taken_at": "Si_Al–Y_Al(0)", "Sommerfeld_factor_at_300_K": 15.0}}, "agreement_between_methods": {"the_level_lies": {"in the gap's upper half": "HSE06, DD-r²SCAN, HISS and r²SCAN"}, "the_lower_barrier_on_the_curves_is": {"the electron's": "HSE06, DD-r²SCAN, HISS and r²SCAN"}, "the_electron's_capture_is": {"inverted": "HSE06, DD-r²SCAN, HISS and r²SCAN"}, "the_hole's_capture_is": {"inverted": "HSE06, DD-r²SCAN, HISS and r²SCAN"}, "range_of_λ_among_the_hybrids_as_percent_of_its_mean": 6}, "atoms_in_HSE06": {"orbital_that_takes_the_carrier": "By Löwdin's projections at x = 0.5 and one k-point, which can make like atoms differ, it has 44% on Si1 (mostly s), 15% on Y1 (mostly d), 8% on O8 (mostly p), 8% on O9 (mostly p) and 8% on O7 (mostly p), and 1% on the half of the atoms that is furthest from the defect.", "columns": "atom | place at x = 0, in Å from the defect's middle | move to x = 1, in Å | moments at x = 0 and 1, in μB | Bader charges likewise", "nearest_atoms": ["Si1 | 0.00 0.00 1.39 | 0.00 0.00 0.03 | 0.40 0.00 | 2.49 1.89", "Y1 | 0.00 0.00 -1.39 | 0.00 0.00 0.20 | 0.10 0.00 | 2.19 2.10", "O1 | 1.58 -0.10 2.04 | 0.04 -0.01 0.07 | 0.03 0.00 | -1.72 -1.74", "O2 | -0.88 -1.32 2.04 | -0.03 -0.03 0.07 | 0.03 0.00 | -1.72 -1.74", "O3 | -0.70 1.42 2.04 | -0.01 0.04 0.07 | 0.03 0.00 | -1.72 -1.74", "O4 | -1.06 1.56 -2.40 | 0.00 -0.03 -0.01 | 0.00 0.00 | -1.67 -1.68", "O5 | 1.89 0.14 -2.40 | -0.03 0.02 -0.01 | 0.00 0.00 | -1.67 -1.68", "O6 | -0.82 -1.70 -2.40 | 0.03 0.01 -0.01 | 0.00 0.00 | -1.67 -1.68", "O7 | 0.94 1.52 -0.15 | 0.03 0.15 -0.12 | 0.10 0.00 | -1.62 -1.64", "O8 | -1.78 0.05 -0.15 | -0.15 -0.05 -0.12 | 0.10 0.00 | -1.62 -1.64", "O9 | 0.85 -1.57 -0.15 | 0.12 -0.10 -0.12 | 0.10 0.00 | -1.62 -1.64", "Al1 | -2.40 -1.37 3.34 | 0.01 -0.01 0.00 | 0.00 0.00 | 2.59 2.59", "Al2 | 2.39 -1.40 3.34 | 0.00 0.01 0.00 | 0.00 0.00 | 2.59 2.59", "Al3 | 0.02 2.77 3.34 | -0.01 -0.01 0.00 | 0.00 0.00 | 2.59 2.59"]}, "curves_in_HSE06": {"columns": "x | Q in u½Å | the cell's energy in eV above its own minimum, of Si_Al–Y_Al(0) | of Si_Al–Y_Al(-1). Brackets mark a point that the curve leaves out, as one charge's electrons are changing their state there or before it, and a dash one that wasn't obtained.", "points": ["-1.48 | -3.79 | 2.072 | –", "-1.00 | -2.54 | 1.346 | (4.048)", "-0.65 | -1.66 | 0.599 | (3.331)", "-0.32 | -0.81 | 0.144 | 2.410", "0.00 | 0.00 | 0.000 | 1.474", "0.25 | 0.64 | 0.087 | 0.849", "0.50 | 1.28 | 0.344 | 0.382", "0.75 | 1.92 | 0.764 | 0.096", "1.00 | 2.56 | 1.342 | 0.000", "1.30 | 3.33 | 2.243 | 0.142", "1.62 | 4.14 | 3.428 | 0.603", "1.94 | 4.96 | 4.877 | 1.402", "2.28 | 5.83 | 6.654 | 2.602"]}, "host_crystal": {"primitive_cell_Å": ["-4.7596 0.0000 0.0000", "2.3798 -4.1219 0.0000", "-2.3798 1.3740 4.3321"], "supercell_matrix": [[-2, -3, -1], [0, 2, -1], [3, 0, -1]], "nearest_image_Å": 12.7, "means_over_directions_in_r²SCAN": {"optical_permittivity": 3.1, "static_permittivity": 10.1, "mean_longitudinal_optical_phonon_meV": 108}, "masses_of_one_band_and_valley_in_HSE06": {"electron": {"density_of_states": 0.38, "harmonic_mean": 0.38}, "hole": {"density_of_states": 2.1, "harmonic_mean": 0.9}}}, "notes_on_the_results": {"notes_with_values_in_HSE06_unless_they_name_another_method": ["Si_Al–Y_Al(0) is never the lowest charge (a negative U), by at least 0.67 eV: +1 and -1 are equal at 6.63 eV from the valence band's edge."]}, "run_times": ["HSE06 relaxation and search for lower electronic states in our DFT code, 3 runs (190 atoms): 20 to 26 s each on one H100.", "HSE06 in our DFT code: both charges' relaxations, the points of both curves, and the searches for lower electronic states (190 atoms): 189 s on one H100.", "HSE06 relaxation of the perfect supercell, and band edges in the primitive cell, in our DFT code (190 atoms): 22 s on one H200.", "HSE06 electron–phonon couplings with the band edges in our DFT code (190 atoms): 118 s on one H100.", "DD-r²SCAN in our DFT code: both charges' relaxations, the points of both curves, and the searches for lower electronic states (190 atoms): 205 s on one H100.", "DD-r²SCAN relaxation of the perfect supercell, and band edges in the primitive cell, in our DFT code (190 atoms): 14 s on one H200.", "HISS in our DFT code: both charges' relaxations, the points of both curves, and the searches for lower electronic states (190 atoms): 218 s on one H100.", "HISS relaxation of the perfect supercell, and band edges in the primitive cell, in our DFT code (190 atoms): 28 s on one H200.", "r²SCAN in our DFT code: both charges' relaxations, the points of both curves, and the searches for lower electronic states (190 atoms): 772 s on 32 vCPUs (AMD EPYC 9755).", "r²SCAN relaxation of the perfect supercell, and band edges in the primitive cell, in our DFT code (190 atoms): 12 s on 32 vCPUs (AMD EPYC)."]}